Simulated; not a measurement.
{"formula": "C6H12CaN4O9S2", "space_group": "P-1", "property": "spin–orbit splittings at the band edges", "method": {"name": "r²SCAN with spin–orbit coupling", "program": "dft", "known_error": "In our tests on 11 semiconductors with no atom heavier than tellurium, r²SCAN's split-off energies were typically 5% under the measured ones (in Carrier and Wei, arXiv:cond-mat/0403409), while its gaps are usually too narrow, and its spin splittings have had only one test against measurement (Sakano et al., arXiv:1205.3005)."}, "notes": ["The bands, and so the gap, were made self-consistent with spin–orbit coupling, with no atom moved.", "The crystal has an inversion, which with time reversal keeps every level twofold, so no band's spins are split.", "Coordinates of k are in the reciprocal axes of the conventional cell.", "The remaining notes are on the crystal's structure and ground state.", "The gap in r²SCAN+rVV10 is typically 20 to 30% too narrow, by our tests."], "values": {"r²SCAN_gap_without_the_coupling_eV": 4.98, "r²SCAN_gap_with_the_coupling_eV": 4.98, "valence_top_at": "zone-boundary point k = (0.5, 0, 0)", "conduction_bottom_at": "zone-boundary point k = (0.5, 0, 0)", "valence_spin_splitting_meV": 0, "valence_spin_splitting_coefficient_α_eV_Å": 0, "conduction_spin_splitting_meV": 0, "conduction_spin_splitting_coefficient_α_eV_Å": 0}, "structure": {"cell": {"a": 5.866, "b": 9.164, "c": 12.787, "alpha": 76.14, "beta": 89.77, "gamma": 79.45}, "sites": [["Ca", "2i", 0.189, 0.0572, 0.2004], ["C", "2i", 0.1292, 0.4473, 0.1277], ["C", "2i", 0.2053, 0.448, 0.6478], ["C", "2i", 0.2243, 0.5802, 0.1021], ["C", "2i", 0.2929, 0.5822, 0.6253], ["C", "2i", 0.4616, 0.5308, 0.1197], ["C", "2i", 0.4659, 0.4632, 0.3797], ["O", "2i", 0.0289, 0.8608, 0.3262], ["O", "2i", 0.0785, 0.2211, 0.4497], ["O", "2i", 0.0967, 0.8114, 0.9404], ["O", "2i", 0.1009, 0.7913, 0.719], ["O", "2i", 0.1655, 0.2386, 0.9131], ["O", "2i", 0.1902, 0.8588, 0.1113], ["O", "2i", 0.2906, 0.8675, 0.5528], ["O", "2i", 0.449, 0.975, 0.3545], ["O", "2i", 0.4538, 0.974, 0.8816], ["N", "2i", 0.2948, 0.324, 0.1592], ["N", "2i", 0.3885, 0.3344, 0.6554], ["N", "2i", 0.4095, 0.6147, 0.3614], ["N", "2i", 0.4946, 0.378, 0.1524], ["H", "2i", 0.0497, 0.5639, 0.8755], ["H", "2i", 0.0296, 0.136, 0.603], ["H", "2i", 0.0312, 0.4266, 0.6586], ["H", "2i", 0.1505, 0.7676, 0.3403], ["H", "2i", 0.3364, 0.3915, 0.3966], ["H", "2i", 0.3439, 0.9065, 0.9049], ["H", "2i", 0.3732, 0.9393, 0.4217], ["H", "2i", 0.3536, 0.6949, 0.8187], ["H", "2i", 0.39, 0.2201, 0.6651], ["H", "2i", 0.3815, 0.0693, 0.8989], ["H", "2i", 0.3988, 0.4055, 0.8877], ["H", "2i", 0.4465, 0.9633, 0.6256], ["S", "2i", 0.0735, 0.7666, 0.0587], ["S", "2i", 0.1376, 0.7674, 0.6093]], "relaxed_in": "r²SCAN+rVV10", "starting_structure": "a measured one from the Crystallography Open Database"}, "ground_state": {"method": "r²SCAN+rVV10", "program": "dft", "energy_above_hull_meV_per_atom": 192, "magnetic_order": "none"}, "notes_on_the_results": {"notes": ["Without the coupling, neither edge is a threefold level that lies clear of the other bands, so no split-off energy is given."]}, "run_times": {"this_property": ["r²SCAN single point, 2 runs (68 atoms): 18 s (24 k-points) and 40 s (72 k-points) on 16 vCPUs (AMD EPYC).", "r²SCAN single point with band energies, 3 runs (68 atoms, 24 k-points): from 29 s (bands at 47 k-points) to 51 s (bands at 109 k-points) on 16 vCPUs (AMD EPYC), summing to 1.8 min.", "r²SCAN+SOC single point with band energies (68 atoms, 24 k-points, with a search for the band edges over many further k-points): 46 s on 16 vCPUs (AMD EPYC).", "Together these used 57 vCPU-minutes."]}}